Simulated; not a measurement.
{"formula": "Fe2AlO4", "space_group": "I-4m2", "property": "altermagnetism and spin splitting", "method": {"name": "r²SCAN+U (U = 2.5 eV on Fe)", "program": "dft", "known_error": "Its classing of a given order agreed with a second analysis for all 137 antiferromagnets in our tests, so it is as sure as the calculated order and structure."}, "notes": ["These values belong to the calculated collinear order, which may well not be the real one, and another order would have others.", "The remaining notes are on the crystal's structure and ground state.", "In our tests on oxides, the gap in r²SCAN with a U missed measured ones by 0.5 eV on average, and was about as often too wide as too narrow.", "r²SCAN+U can choose the wrong magnetic order, or give one to a crystal that really has none.", "With a U, an order of the d orbitals can distort a crystal far more than it really does."], "caution": "The crystal's structure or ground state is in some doubt; see the notes after the results.", "values": {"is_altermagnet": false, "largest_spin_moment_within_a_sphere_μB": 3.77, "best_other_order_less_best_altermagnet_meV_per_magnetic_atom": -11}, "structure": {"cell": {"a": 5.88, "c": 8.252}, "sites": [["Fe", "8i", 0.2445, 0, 0.3742], ["Al", "2a", 0, 0, 0], ["Al", "2c", 0, 0.5, 0.25], ["O", "8i", 0.2482, 0, 0.1271], ["O", "8i", 0.2542, 0, 0.6231]], "relaxed_in": "r²SCAN+U (U = 2.5 eV on Fe)", "starting_structure": "a calculated one from the Materials Project"}, "ground_state": {"method": "r²SCAN+U", "program": "dft", "energy_above_hull_meV_per_atom": 63, "magnetic_order": "antiferromagnetic", "kind_of_order_is_decided_in_this_method": false}, "notes_on_the_results": {"notes": ["In the calculated order, spins are parallel out to 2.88 Å, and opposed in all of the Fe–Fe pairs at 2.91 Å and in none at 2.95 Å. The real crystal's pattern can be another.", "It isn't an altermagnet, since a translation takes one spin's atoms to the other's, which makes the two spins' bands the same at every k-point. Of the orders that were searched, the best altermagnet lies 11 meV per Fe higher. That compares the best order of each sort on the structure and k-points of the search's rougher runs, and so leaves out what each gains by relaxing.", "The remaining notes are on the crystal's structure and ground state.", "The crystal's structure is within 0.1 Å of space group Fd-3m.", "The crystal's relaxation began in space group Fd-3m with 14 atoms in the primitive cell, and didn't keep that symmetry.", "Another structure of this formula, one from the Materials Project in space group Imma, which starts out like the crystal and relaxes to a lower minimum, lies 6 meV per atom below the crystal.", "Against the structure on which the magnetic orders were first compared, the lowest one's relaxation shifts atoms by up to 0.04 Å."]}}